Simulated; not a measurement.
{"formula": "SrMgIn4", "space_group": "Immm", "property": "orbital make-up of the electronic states", "method": {"name": "r²SCAN, with Löwdin's projections of the states", "program": "our DFT code", "known_error": "In our tests on 61 crystals, our DFT code and VASP agreed within 0.05 eV on a centre and 1 point on a share nine times in ten, but another choice of orbitals often changes a share by 10 to 60% of itself, and typically moves a centre by 0.1 eV, or by 0.3 for an early metal's d and 0.7 for a metal's p."}, "notes": ["Our DFT code projects the states on free atoms' orbitals, made orthogonal by Löwdin's method, and our own script averages over energy, so counts and shares are approximate.", "A shell's centre is the mean energy of the middle 80% of its filled states, over all its element's atoms, and its marks are the means around their 10% and 90% points. Its count includes its share of the bonds, so a formally empty shell has one too.", "Energies are from the Fermi level, and states are counted down to −17 eV. A shell may have gaps between its marks, so its centre is a mean and needn't be a level. Weight in a distant band can pull a mark far out, and the centre too.", "Densities of states are of both spins, and are converged to about 5%, except beside narrow peaks and in dips. Those at the Fermi level are averaged over about 0.1 eV, so beside a steep edge they take in its tail.", "The rest of the states lies in shells that aren't named, such as most elements' outer s, or in no orbital, as between the atoms. Most metals' empty p shells aren't projected on, so their neighbours' counts and shares take in part of that weight.", "The empty d shell of Sr is projected on for the shares, and not for the counts.", "The d shell of Sr is wide enough to take in part of the neighbours' states, so its weight at the Fermi level can be too high.", "These states are calculated without spin–orbit coupling, which would split In 5p."], "structure": {"cell": {"a": 4.678, "b": 7.8, "c": 9.102}, "sites": [["Sr", "2a", 0, 0, 0], ["Mg", "2d", 0.5, 0, 0.5], ["In", "8l", 0, 0.1949, 0.3383]], "relaxed_in": "r²SCAN", "starting_structure": "a calculated one from the Alexandria database"}, "values": {"filled_shells": {"In 5s": {"electrons_per_atom": 1.2, "centre_eV": -5.71, "lower_mark_eV": -8.3, "upper_mark_eV": -2.1}, "In 5p": {"electrons_per_atom": 2.5, "centre_eV": -2.65, "lower_mark_eV": -6.6, "upper_mark_eV": -0.6}}, "states_at_the_fermi_level_per_eV_per_atom": 0.36, "mean_states_per_eV_per_atom_in_ranges_from_the_fermi_level": {"−1.5 to 0 eV": 0.46, "−0.3 to 0 eV": 0.37, "0 to 0.3 eV": 0.31, "0 to 1.5 eV": 0.4}, "shares_at_the_fermi_level_percent": {"In 5p": 60, "Sr 4d": 19, "In 5s": 9, "the rest": 12}, "states_at_the_fermi_level_per_eV_per_atom_of_its_element": {"Sr 4d": 0.42, "In 5s": 0.051, "In 5p": 0.32}}, "ground_state": {"method": "r²SCAN", "program": "our DFT code", "energy_above_hull_meV_per_atom": 35, "magnetic_order": "none"}, "notes_on_the_results": {"notes": ["Within 1.5 eV of the Fermi level the density of states, per eV and atom and averaged over about 0.1 eV, is highest (0.70) at −1.25 eV. It stays above half of that from −2.43 to −0.68 eV, which reaches beyond those 1.5 eV. Within 1.5 eV of the Fermi level it is lowest (0.28) at +0.30 eV."]}, "run_times": {"this_property": ["Our DFT code, r²SCAN single point with density of states, 2 runs (6 atoms, 9×9×9 k-mesh, 16×16×16 k-mesh for the density of states): 29 to 32 s each on 16 vCPUs (AMD EPYC).", "Of these, the runs added for the analysis of the shells (methods run: r²SCAN) used 8.5 vCPU-minutes.", "Of these, the runs added for the analysis of the Fermi level (methods run: r²SCAN) used 7.7 vCPU-minutes.", "A calculation may also rest on runs that weren't added for it."]}}